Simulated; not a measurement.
{"formula": "Pt2CuIn4", "space_group": "R-3m", "property": "relaxed structure and formation energy", "method": {"name": "r²SCAN", "program": "our DFT code", "known_error": "On alloys and other crystals with few anions or none in our tests, it missed measured formation enthalpies by 0.05 eV per atom and volumes by 1.5% on average. Its competing phases and elements may have used any of our builds. Put on one zero, their energies agreed within 0.13 meV per atom in nine of ten, but about one magnetic run in fifty ended in another state."}, "notes": ["A learned potential took the relaxation's first steps, and DFT finished it. No distortion of lower symmetry was looked for, except any that an order of spins or orbitals brings, so the crystal may be unstable against one.", "The values with spin–orbit coupling rest on a further run, with no atom moved. All the others leave it out. In our tests on six compounds, our DFT code and VASP differed by 0.01 eV per atom on average in the coupling's effect on the formation energy.", "The hull is built from a list of measured and predicted phases of these elements, in the same method. Most of those were relaxed by a learned potential and then loosely by DFT, which in a few left the potential's cell as it was.", "In our tests the cohesive energies of 22 transition metals missed by 0.4 eV per atom on average, and a compound carries its elements' errors in proportion.", "The states at the Fermi level are averaged over about 0.1 eV.", "A label such as In1 counts that element's sites, in the structure's order.", "The formation energy is relative to fcc Pt, fcc Cu and tetragonal In.", "Our list of phases has no other structure of this formula, so none was compared."], "values": {"formation_energy_eV_per_atom": -0.413, "energy_above_hull_meV_per_atom": 108, "cohesive_energy_eV_per_atom": 3.96, "band_gap_eV": 0.0, "states_at_fermi_level_per_eV_per_atom": 0.41, "unenhanced_sommerfeld_coefficient_mJ_per_K2_per_mol_of_atoms": 0.96, "density_g_per_cm3": 10.41, "volume_Å3_per_atom": 20.8, "magnetic_order": "none", "formation_energy_with_spin_orbit_eV_per_atom": -0.398, "band_gap_with_spin_orbit_eV": 0.0, "states_at_fermi_level_with_spin_orbit_per_eV_per_atom": 0.4, "dimensions_of_bonding": 3, "is_polar": false, "nearest_neighbours_Å": {"Pt–Cu": 2.56, "Pt–In": 2.71}, "neighbours": {"Pt": "1 Cu at 2.56 Å and 7 In (3 at 2.71, 3 at 2.80 and 1 at 2.85 Å)", "Cu": "2 Pt at 2.56 Å and 6 In at 2.80 Å", "In1": "4 Pt (3 at 2.71 and 1 at 2.85 Å) and 6 In (3 at 3.06 and 3 at 3.42 Å)", "In2": "3 Pt at 2.80 Å, 3 Cu at 2.80 Å and 6 In (3 at 3.42 and 3 at 3.58 Å)"}, "lowest_mixture_of_other_formulas": [{"formula": "PtIn2", "space_group": "Fm-3m", "share_of_atoms": 0.857, "formation_energy_eV_per_atom": -0.608, "structure_is_from": "the Materials Project"}, {"formula": "Cu", "share_of_atoms": 0.143}], "energy_above_that_mixture_meV_per_atom": 108}, "structure": {"cell": {"a": 4.315, "c": 27.087}, "sites": [["Pt", "6c", 0, 0, 0.0945], ["Cu", "3a", 0, 0, 0], ["In", "6c", 0, 0, 0.1996], ["In", "6c", 0, 0, 0.3807]], "relaxed_in": "r²SCAN", "before_relaxation": {"source": "a calculated one from the Alexandria database", "space_group": "R-3m", "cell": {"a": 4.38, "c": 27.343}, "sites": [["Pt", "6c", 0, 0, 0.0945], ["Cu", "3a", 0, 0, 0], ["In", "6c", 0, 0, 0.2], ["In", "6c", 0, 0, 0.3813]]}}, "notes_on_the_results": {"notes": ["No lower state came from starting with parallel or opposed spins."]}, "run_times": {"relaxation_and_ground_state": ["The learned potential PET-MAD, first guess at the structure, which DFT may not use (7 atoms): 17 s on 4 vCPUs (AMD EPYC).", "Our DFT code, r²SCAN single point, 9 runs: from 9 s (7 atoms, 256 k-points, light settings) to 39 s (14 atoms, 128 k-points, spin-polarised, light settings) on 4 vCPUs (Intel Xeon), summing to 3.4 min.", "Our DFT code, r²SCAN single point, 2 runs (14 atoms, 128 k-points, spin-polarised, light settings): 11 to 27 s each on 16 vCPUs.", "Our DFT code, r²SCAN relaxation (7 atoms, 338 k-points, 5 steps): 14 s on 4 vCPUs (Intel Xeon).", "Our DFT code, r²SCAN relaxation (7 atoms, 722 k-points, 5 steps): 12 s on 16 vCPUs (Intel Xeon).", "Our DFT code, r²SCAN single point with band energies (7 atoms, 392 k-points, bands at 156 k-points): 23 s on 4 vCPUs (Intel Xeon).", "Our DFT code, r²SCAN single point with density of states (7 atoms, 196 k-points, 1,568-point k-mesh for the density of states): 19 s on 4 vCPUs (Intel Xeon).", "Our DFT code, r²SCAN+SOC single point with density of states (7 atoms, 196 k-points, 1,568-point k-mesh for the density of states): 13 s on 16 vCPUs (AMD EPYC).", "Together these used 35 vCPU-minutes."]}}